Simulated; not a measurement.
{"fragment": "PtCl2(CO)2", "formula": "PtC2O2Cl2", "covered_by": "Cl*, 9 in the cell, or 5.7 a nm²", "face": "PtSi(011)", "about": "Part of a network of reactions for the thermal atomic layer deposition of PtSi on itself. The slab was cut from the crystal at rev-vdW-DF2's lattice (a = 5.657, b = 3.626, c = 5.967 Å), and is 8.2 Å thick, with its lowest 50% of atoms held and Si outermost. In rev-vdW-DF2 it had the lowest surface energy of 37 endings of 9 low-index faces that aren't polar, each in its smallest cell, at chemical potentials midway between those of the film's equilibria with its two neighbouring solids. In rev-vdW-DF2's tests of this slab with Cl, CO and an adatom, a finer k-mesh than the energies' moved an energy of adsorption by up to 0.02 eV (1.4%), and more held layers by 0.11 eV (9.7%), where the percentages are of those energies' mean size.", "method": "Plane-wave PAW DFT in our DFT code. rev-vdW-DF2 made the structures and vibrations, from starts that learned potentials proposed, and r²SCAN+rVV10, optB88-vdW and RPBE are single points on those structures. optB88-vdW is close kin to rev-vdW-DF2, so their agreement shows little. RPBE has no dispersion, so it binds large fragments too weakly, to the slab and to each other. A star marks what is adsorbed. Energies are electronic, with no zero-point energy unless they say so. PET-MAD ran with D3 dispersion. The slab is Pt48Si48, with its lowest 48 atoms held, in a cell of 1.58 nm² by 27.5 Å, with a dipole correction. Its k-mesh is 2×2 shifted for structures and 2×2 shifted for energies, which are extrapolated from a Gaussian smearing of 0.2 eV. Each energy had a search for lower electronic states. rev-vdW-DF2's also tested for a magnet, and the other methods have spin only where it found one. In a bond or a structure the slab's atoms are marked (s) and the layer's (l), and z is from the slab's highest atom under the layer alone. Atoms count as bonded within 1.22 times the sum of their covalent radii plus 0.1 Å, and hollows of different stacking aren't told apart. Wavenumbers are with the slab held still, so by the reduced mass the stretch of a bond to one of its atoms is too low, by up to about half where that atom is much the lighter. The layer is held still too, so the stretch of a heavy atom's bond to one of its light atoms can be several times too low. The layer's copies are spectators, and whatever the equation names is added to them. Every structure has that same count, which stay whole on the slab but are arranged anew, and its energy is taken against the layer alone, as its own search arranged it, which needn't be the lowest way. What is added can squeeze the spectators into the rest of a small cell, which can cost more than on a wide face at this coverage. Only a metal atom that is added, bare or in a complex, may bond to spectators, and not if one of its ligands is their like. Any other bond to one counts as another species, and so as another step. Whether such a layer would form, or last at a process's temperature, isn't tested here.", "the_layer_alone_in_rev-vdW-DF2": {"copies_by_their_bonds": {"Cl to 1 Si": 8, "Cl to 1 Pt and 1 Si": 1}}, "known_errors": ["Against 9 binding energies of H, O and small molecules on Ru, Rh and Ir, derived from measurements, the mean absolute error was 0.33 eV (29% of the mean size) in rev-vdW-DF2, 0.49 (43%) in r²SCAN+rVV10, 0.33 (29%) in optB88-vdW and 0.29 (25%) in RPBE. In rev-vdW-DF2, all of them were too strong. RPBE's error is mostly that of NH₃ and two alkanes, which it binds too weakly or not at all. In rev-vdW-DF2, 7 differences between them of over 0.2 eV (0.61 on average) were 25% off, and 100% had the right sign. So rev-vdW-DF2 missed our pass mark (0.2 eV and 25%, with differences under 50% off and 85% right in sign). Trends between faces are barely tested. No measured case had a halogen, a precursor or a large ligand, or was on Mo or a compound.", "In all 26 whole reactions that were checked against tabulated enthalpies (of metal halides, carbonyls and RuO₄), all four methods put the way from the gaseous precursor to the film too far uphill, by a mean 1.6 to 1.9 eV a molecule (47% to 57% of the mean size). Their spread doesn't show this error, and how it's shared among the steps is unknown.", "That check is of clean faces. Among spectators only two values were checked, water's binding among O on Ru and CO's barrier to burning among O on Rh (with 0.44 of a layer, against the measured 0.5), and the mean absolute error was 0.18 eV (20% of the mean size) in rev-vdW-DF2, 0.33 (37%) in r²SCAN+rVV10, 0.18 (21%) in optB88-vdW and 0.27 (30%) in RPBE. These are too few for a pass.", "A lower arrangement may exist. A fragment that is no step's reactant has seldom had such a start.", "Of 161 random states and tops on covered faces, a search twice as long from another seed found one lower by over 0.1 eV for 29 (18%), by 1.12 eV at most, and only a higher one for 25. It found one for 1 of the 2 that had none.", "In 14 random cases with no spin in the narrower cells, VASP's r²SCAN+rVV10 gave the saddles' heights over their two ends within 0.008 eV of this program's on average (1.0% of their mean size), and 0.04 eV at worst."], "search": "The learned potential PET-MAD relaxed 112 starts, and then 192 changes to the lowest. The starts brought the free molecule down onto the layer or into a hole in it, or took its poses from the clean face, so a lower form may lie behind a barrier. One more had DFT's state on the clean face, held while the spectators settled. Some were set aside, as it broke up (3 starts). Another learned potential relaxed the lowest again. DFT relaxed 7 of the proposed structures.", "reaction": "PtCl2(CO)2(g) → PtCl2(CO)2*", "its_energy_eV": {"covered": {"rev-vdW-DF2": -0.42, "r²SCAN+rVV10": -0.51, "optB88-vdW": -0.58, "RPBE": 0.17, "range": "0.75 eV, 179% of their mean size (0.16 eV without RPBE)", "signs": "differ, but only by RPBE's"}, "clean": {"rev-vdW-DF2": -1.77, "r²SCAN+rVV10": -2.07, "optB88-vdW": -1.81, "RPBE": -0.18}}, "rise_from_the_clean_face_eV": {"rev-vdW-DF2": 1.34, "r²SCAN+rVV10": 1.55, "optB88-vdW": 1.23, "RPBE": 0.35, "range": "1.20 eV, 107% of their mean size (0.32 eV without RPBE)", "signs": "agree"}, "entrance": {"about": "A rough estimate of what it costs to get through the layer. PET-MAD pressed the molecule through the layer onto the slab and lifted it off in several ways, and DFT relaxed only the highest point of the lowest one or two, with the height of its centre held and springs that keep its bonds from stretching far, which can raise it. A point whose layer then moved by over 0.8 Å is passed over, so the easiest way in may be lower. It lay 2.7 Å from the slab. That is no saddle, it includes any rearranging of the layer, and the factor has no entropy. In rev-vdW-DF2 it takes 0.9 eV/Å to hold it there, so it's on a steep slope, and the top lies elsewhere. The layer moved by up to 0.3 Å in that relaxation, so a point further in may lie higher.", "above_the_free_molecule_eV": {"rev-vdW-DF2": 0.72, "r²SCAN+rVV10": 0.53, "optB88-vdW": 0.65, "RPBE": 2.6, "range": "2.07 eV, 184% of their mean size (0.19 eV without RPBE)", "signs": "agree"}, "°C": [200, 300, 400], "log10_Boltzmann_factor": {"rev-vdW-DF2": [-7.7, -6.3, -5.4], "r²SCAN+rVV10": [-5.6, -4.6, -4.0], "optB88-vdW": [-6.9, -5.7, -4.8], "RPBE": [-27.7, -22.9, -19.5], "range": [22.1, 18.3, 15.5], "range_without_RPBE": [2.1, 1.7, 1.4]}}, "in_rev-vdW-DF2": {"bonded": "it lies clear of the slab", "bonded_on_the_clean_face": "Pt to 1 Pt and 1 Si; C to 1 Si; Cl to 1 Pt (×2)", "bonds_to_the_slab_Å": "none, and the nearest contact is 4.73 Å", "own_bonds_Å": {"Pt1–C2": 1.89, "C2–O3": 1.14, "Pt1–C4": 1.89, "C4–O5": 1.14, "Pt1–Cl6": 2.3, "Pt1–Cl7": 2.3}, "bader_charge_e": 0.0, "bader_charges_e": {"Pt1": 0.72, "C2": 1.11, "O3": -1.06, "C4": 1.11, "O5": -1.06, "Cl6": -0.41, "Cl7": -0.41}, "work_function_eV": {"the_layer_alone": 5.52, "with_it": 5.54}, "wavenumbers_cm-1": "11 13 26 29 34 38 81 93 95 100 151 336 360 447 452 459 483 484 534 2078 2124", "to_the_nearest_spectators_Å": ["Pt1–Cl(l) 3.41", "Cl6–Cl(l) 3.73", "Cl7–Cl(l) 3.80"], "structure_Å": "Pt1 0.00 0.00 4.40; C2 1.80 0.55 4.45; O3 2.89 0.91 4.49; C4 0.31 -1.86 4.42; O5 0.48 -2.99 4.43; Cl6 -2.24 -0.54 4.33; Cl7 -0.51 2.25 4.36; Cl(l) 0.11 0.09 1.00; Cl(l) -1.81 -3.00 1.56; Cl(l) 2.01 2.93 1.60"}, "notes": ["PtCl2(CO)2* is bound differently on the clean face (Pt to 1 Pt and 1 Si; C to 1 Si; Cl to 1 Pt (×2)), so the two faces' values are of unlike states."], "doubts": ["Some of these results are doubtful; see the notes after them."], "notes_on_the_results": {"doubts": ["PtCl2(CO)2* on the clean face has a pose 0.34 eV lower in rev-vdW-DF2 that counts as broken, though its Pt–Cl distance is only 2.81 Å, so its energy depends on where a bond is taken to end.", "In rev-vdW-DF2 4 of 5 starts of PtCl2(CO)2* on the clean face didn't stay as they were. The lowest of those became Pt(CO)2* + 2 Cl*, 2.18 eV below the given state, which may be short-lived.", "On PET-MAD 97 of 112 starts of PtCl2(CO)2* on the clean face broke up, so it may split as it lands. Its state is only the lowest that stayed whole."]}, "run_times": ["a search for a fragment's layers with the learned potential PET-MAD (120 atoms): 2,849 s on 16 vCPUs (AMD EPYC).", "anneals by molecular dynamics, and relaxations with a learned potential, and not DFT (105 atoms): 107 s on one shared H100.", "relaxations with a learned potential, and not DFT, 2 runs (105 to 112 atoms): 1 to 2 s each on one shared H100.", "rev-vdW-DF2 relaxation of a slab in our DFT code, 9 runs (105 to 112 atoms): 108 to 2,215 s each on 16 vCPUs (AMD EPYC, Intel Xeon).", "rev-vdW-DF2 single point on a slab in our DFT code, with a search for lower electronic states, 6 runs (105 to 112 atoms): 41 to 600 s each on 16 vCPUs (AMD EPYC, Intel Xeon).", "a search for a fragment's poses with the learned potential PET-MAD (103 atoms): 3,797 s on 16 vCPUs (Intel Xeon).", "a search for a fragment's poses among spectators with the learned potential PET-MAD (112 atoms): 1,944 s on 16 vCPUs (AMD EPYC).", "a search for spectators' places around a held fragment with the learned potential PET-MAD (112 atoms): 187 s on 16 vCPUs (AMD EPYC).", "r²SCAN+rVV10 single point on a slab in our DFT code, with a search for lower electronic states, 4 runs (105 to 112 atoms): 147 to 326 s each on 16 vCPUs (AMD EPYC, Intel Xeon).", "optB88-vdW single point on a slab in our DFT code, with a search for lower electronic states, 4 runs (105 to 112 atoms): 31 to 100 s each on 16 vCPUs (AMD EPYC, Intel Xeon).", "RPBE single point on a slab in our DFT code, with a search for lower electronic states, 4 runs (105 to 112 atoms): 33 to 53 s each on 16 vCPUs (AMD EPYC).", "rev-vdW-DF2 force constants of an adsorbate by finite differences in our DFT code, 2 runs (112 atoms): 678 to 892 s each on 16 vCPUs (Intel Xeon).", "rev-vdW-DF2 relaxation with a molecule's height held in our DFT code, with the learned potential PET-MAD choosing the steps, 2 runs (112 atoms): 244 to 766 s each on 16 vCPUs (AMD EPYC, Intel Xeon)."]}